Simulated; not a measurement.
{"material": "amorphous Ge₁₇Sb₁₁Te₇₂", "nominal_atomic_percent": {"Ge": 17.0, "Sb": 11.0, "Te": 72.0}, "how_its_cells_were_made": "A learned potential (a NEP) cooled 6 melts of about 100 atoms (starting temperature 1200 K) at 0.7 to 2.1 K/ps, under 0.3 GPa, and another, PET-MAD, annealed them. VASP, in r²SCAN+rVV10 without spin, then relaxed each glass's atoms and volume at 0 K. The melts were cooled under a load, which was chosen to bring six trial glasses near their measured densities. So fast a quench leaves more disorder than a real glass has, and the composition may really crystallise or unmix.", "cell": "Number 4 of 4. One cell's values scatter about the glass's.", "atoms_in_the_cell": {"Ge": 17, "Sb": 12, "Te": 73}, "structure": {"method": "A learned potential's quench, last relaxed in r²SCAN+rVV10 by our DFT code.", "cubic_cell_side_angstrom": 15.38, "positions_angstrom": {"Ge": [[1.27, 11.13, 1.48], [14.54, 12.13, 0.61], [6.88, 13.59, 6.25], [13.95, 6.43, 10.68], [12.31, 9.64, 9.73], [7.71, 12.98, 4.02], [1.79, 3.27, 3.78], [3.84, 2.47, 13.68], [6.43, 2.62, 10.84], [10.52, 0.26, 5.46], [9.73, 7.12, 7.74], [7.17, 1.36, 3.45], [1.89, 1.25, 7.31], [1.97, 10.11, 13.26], [4.26, 11.58, 3.95], [7.76, 7.02, 15.26], [10.56, 6.81, 12.78]], "Sb": [[13.7, 2.31, 6.17], [4.45, 14.02, 10.74], [1.59, 3.82, 9.98], [1.0, 14.66, 14.19], [6.44, 8.84, 5.45], [9.59, 1.89, 8.43], [10.93, 11.66, 6.3], [10.61, 4.29, 4.53], [0.41, 9.25, 8.33], [14.05, 7.64, 0.51], [5.49, 0.53, 6.68], [4.6, 8.91, 0.33]], "Te": [[14.63, 4.78, 12.59], [3.79, 6.03, 4.49], [12.2, 11.27, 1.35], [8.27, 9.44, 8.0], [9.16, 10.85, 4.18], [7.13, 3.01, 1.43], [12.19, 1.77, 3.79], [5.5, 6.2, 1.02], [4.21, 9.05, 3.55], [12.16, 8.37, 7.46], [13.31, 5.57, 4.59], [5.93, 12.55, 2.19], [9.08, 13.43, 7.65], [13.89, 5.11, 1.94], [12.3, 13.65, 4.71], [12.74, 9.24, 3.12], [6.22, 11.85, 10.19], [3.06, 11.84, 15.1], [1.1, 5.51, 4.98], [4.4, 5.05, 13.45], [3.15, 1.38, 0.58], [5.09, 11.64, 6.51], [7.78, 2.66, 5.61], [14.66, 1.29, 13.23], [7.5, 6.75, 3.72], [6.62, 7.82, 9.53], [6.64, 0.34, 9.58], [1.09, 9.13, 5.55], [11.66, 5.37, 14.63], [9.94, 7.25, 4.99], [10.83, 9.33, 13.45], [10.2, 13.56, 11.6], [15.29, 5.9, 8.51], [3.02, 9.79, 9.34], [2.07, 11.75, 11.08], [12.5, 0.29, 14.74], [9.94, 9.86, 10.88], [14.87, 14.64, 1.31], [1.1, 3.23, 1.23], [0.82, 1.03, 4.86], [4.42, 8.73, 12.8], [9.15, 15.06, 15.22], [8.77, 3.67, 10.48], [7.39, 9.58, 0.4], [1.91, 12.62, 3.57], [11.39, 5.95, 10.45], [9.22, 12.29, 13.82], [3.35, 3.36, 7.76], [9.7, 2.41, 0.67], [9.11, 14.96, 3.01], [6.6, 10.82, 12.78], [11.88, 1.12, 9.91], [1.22, 8.49, 1.68], [12.72, 15.22, 7.38], [4.73, 4.7, 10.67], [12.91, 12.18, 9.34], [7.97, 6.34, 12.74], [3.13, 14.33, 7.41], [5.01, 7.05, 7.24], [9.94, 6.44, 1.25], [4.84, 0.2, 3.78], [10.34, 0.7, 12.81], [11.32, 3.94, 7.26], [2.49, 1.38, 11.78], [5.98, 14.32, 13.19], [6.38, 1.69, 13.4], [15.38, 1.57, 9.06], [14.2, 8.91, 11.44], [0.68, 6.54, 14.15], [14.69, 12.33, 13.43], [15.27, 12.11, 7.83], [14.21, 10.73, 5.15], [4.37, 3.22, 4.27]]}}, "density": {"method": "The volume that VASP's r²SCAN+rVV10 gave after the learned potential's quench.", "known_error": "It was about 4% under the measured density in 32 chalcogenide glasses and films.", "g_per_cm3": 5.48}, "thermal_conductivity": {"method": "Calculated by the harmonic theory of Allen and Feldman, in r²SCAN+rVV10 without spin, by our plane-wave PAW DFT code. That relaxed the cell's atoms again at its volume, to 0.003 eV/Å, and found its force constants by perturbation theory, at 300 eV and Γ. They were interpolated to 4×4×4 wavevectors. The long-ranged forces of the Born charges are left out in this cell, and the levels there are smeared by 0.05 eV. A mode's diffusivity sums its couplings to the others by the heat flux, and we gave that sum's delta function a Gaussian's standard deviation of 0.26 meV, which is four spacings of the lower half of the modes. The modes have Bose–Einstein statistics, and the structure is frozen at every temperature. Anharmonicity, the long free paths of sound waves, any electrons' heat and a film's interfaces are left out.", "known_error": "It usually reads low, and it failed its check on changes. For about 35 chalcogenide glasses and films at room temperature, it gave a median of about 0.75 of the measured value, and 0.6 to 1.15 for eight in ten. Most bulk selenides read about 0.7, as did Ge₂Sb₂Te₅, the best-measured film, while one laboratory's films and two Te-rich glasses mostly read high. It followed the changes among bulk Ge–Ga–Se glasses, but among like tellurides it did worse than assuming none. Other temperatures are unchecked, and many such glasses soften or crystallise below 600 K.", "at_300_k_w_per_m_k": 0.134, "along_x_y_and_z_at_300_k_w_per_m_k": [0.132, 0.133, 0.137], "by_temperature_w_per_m_k": {"100 K": 0.128, "150 K": 0.132, "200 K": 0.133, "250 K": 0.134, "300 K": 0.134, "400 K": 0.135, "500 K": 0.135, "600 K": 0.135}, "notes_on_the_results": {"cautions": ["Its response to a field was very uneven, or off by over 10% by the program's estimate, so it was run again without the field."]}}, "notes_on_the_results": {"remarks": ["2 of the 6 melts showed Bragg peaks at first, and ended amorphous only when cooled again, faster.", "2 of the 6 melts ended with crystallites or stacked layers, and are left out."]}, "run_times": ["r²SCAN+rVV10 relaxation, perturbation theory with a field and Allen–Feldman sums in our DFT code (102 atoms): 3,710 s on 16 vCPUs (AMD EPYC).", "r²SCAN+rVV10 relaxation, perturbation theory and Allen–Feldman sums in our DFT code (102 atoms): 3,265 s on 16 vCPUs (AMD EPYC)."]}